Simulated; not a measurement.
{"formula": "Ge3Se2S", "space_group": "C2/m", "property": "quasiparticle band gap", "method": {"name": "G₀W₀ from HSE06, without phonons or spin–orbit coupling", "program": "dft", "known_error": "In our tests on six crystals whose gaps in r²SCAN are too narrow to start from, G₀W₀ from HSE06 without spin–orbit coupling was 0.1 to 0.5 eV wider than the measured gap."}, "caution": "Some of these results are doubtful; see the notes after them.", "values": {"band_gap_eV": null}, "structure": {"cell": {"a": 6.788, "b": 11.805, "c": 6.798, "beta": 109.53}, "sites": [["Ge", "4i", 0.2469, 0, 0.7544], ["Ge", "8j", 0.2504, 0.1699, 0.2622], ["Se", "2a", 0, 0, 0], ["Se", "2d", 0, 0.5, 0.5], ["Se", "4g", 0, 0.3372, 0], ["S", "4h", 0, 0.172, 0.5]], "relaxed_in": "r²SCAN", "starting_structure": "a calculated one from the Alexandria database"}, "ground_state": {"method": "r²SCAN", "program": "dft", "energy_above_hull_meV_per_atom": 128, "band_gap_eV": 0.0, "magnetic_order": "none"}, "notes_on_the_results": {"notes": ["Those differ slightly, which adds to the error of any difference between the runs, and can by itself fail a check.", "G₀W₀ gives no result. It moves a filled level above an empty one. Either HSE06 has the bands at the gap in the wrong order, or our one step of GW wrongly closes a narrow gap, as its incomplete basis wrongly narrows r²SCAN's in pyrite. It counts as no value, but on 24 k-points and with nothing extrapolated, the gap was 0.18 eV at the start and −0.00 in G₀W₀.", "The remaining notes are on the crystal's structure and ground state.", "The ground state's bands, in r²SCAN, touch or overlap only slightly, and that functional can close a real gap."]}, "run_times": {"this_property": ["G₀W₀@HSE06 quasiparticle energies with their ground state, 2 runs (12 atoms, 663 bands, 100 eV screening cutoff): 43 s (4 k-points) and 74 s (8 k-points) on 4 vCPUs (AMD EPYC).", "G₀W₀@HSE06 quasiparticle energies with their ground state, 3 runs (12 atoms, 4 k-points): from 31 s (707 bands, 105 eV screening cutoff) to 1.9 min (2,524 bands, 260 eV screening cutoff) on 16 vCPUs (AMD EPYC), summing to 3.4 min.", "G₀W₀@HSE06 quasiparticle energies with their ground state (12 atoms, 24 k-points, 663 bands, 100 eV screening cutoff): 12 min on 16 vCPUs (AMD EPYC).", "Together these used 4.2 vCPU-hours."]}}